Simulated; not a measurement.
{"formula": "Nb3Pb", "space_group": "Pm-3n", "property": "relaxed structure and ground state", "method": {"name": "OFR2", "program": "VASP 6.6.1", "in_general": "The crystal is relaxed with density functional theory in VASP, a plane-wave PAW code, using OFR2, a meta-GGA functional that takes the density's Laplacian in place of the orbitals' kinetic energy, with spin. DFT starts from a learned potential's guess (PET-MAD or PET-OMat) where that lies near the starting structure, and from the starting structure too where the guess goes far. A few collinear magnetic orders are tried wherever a moment survives, and the relaxation keeps the starting symmetry unless such an order lowers it. All this is at 0 K, for perfectly ordered crystals, without zero-point energy, spin–orbit coupling, a Hubbard U or long-range dispersion forces. VASP gives the energies, forces and stresses, and our own optimiser moves the atoms and the cell, with the stress corrected for the finite cutoff. In our tests 14 of 17 magnets with up to four atoms gave a result, for 4 to 38 core-hours each, and most larger ones hadn't after three hours on 16 CPUs. Its stress missed its energy's slope by enough to move the volumes of elemental H, Mn and Fe by 4 to 5%, and its forces on Zr were noisy by up to 0.08 eV/Å. Two elements that it doesn't take here converged in it to energies that seem too low by over 0.1 eV per atom, and a compound could do the same.", "caveats": ["In our tests this functional took one or more elements, which it isn't run on, to energies that seem too low by over 0.1 eV per atom. A compound could do the same."]}, "structure": {"cell": {"a": 5.329}, "sites": [["Nb", "6c", 0.25, 0, 0.5], ["Pb", "2a", 0, 0, 0]], "relaxed_in": "OFR2", "starting_structure": "a measured one from the Crystallography Open Database", "before_relaxation": {"space_group": "Pm-3n", "cell": {"a": 5.27}, "sites": [["Nb", "6c", 0.25, 0, 0.5], ["Pb", "2a", 0, 0, 0]]}}, "values": {"volume_Å3_per_atom": 18.92, "density_g_per_cm3": 10.66, "formation_energy_eV_per_atom": 0.05, "band_gap_eV": 0.0, "magnetic_order": "none"}, "measured": ["Measured at an unlisted temperature: a = 5.270 Å (Monatshefte für Chemie 94, 473, 1963; COD 1523834). The relaxed volume is 3.4% larger."], "notes_on_the_results": {"notes": ["Relaxed Nb₃Pb: space group Pm-3n, 8 atoms in the primitive cell, 18.92 Å³ per atom, 10.66 g/cm³", "Neighbours: Nb has 10 Nb (2 at 2.66 and 8 at 3.26 Å) and 4 Pb at 2.98 Å. Pb has 12 Nb at 2.98 Å [icosahedron].", "Formation energy: 0.050 eV per atom, from bcc Nb (space group Im-3m) and fcc Pb (space group Fm-3m).", "Magnetism: no moments. No lower state came from starting with parallel or opposed spins.", "Band gap (OFR2): none, so it is a metal. The density of states at the Fermi level, averaged over about 0.1 eV, is 1.68 per eV per atom."]}, "run_times": {"this_calculation": ["VASP, OFR2 single point, 6 runs (8 atoms): from 9.8 min (256 k-points, light settings) to 30 min (256 k-points, spin-polarised, light settings) on 4 vCPUs, summing to 1.9 h.", "VASP, OFR2 single point, 3 runs (16 atoms, 128 k-points, spin-polarised, light settings): 42 to 47 min each on 16 vCPUs (AMD EPYC), summing to 2.2 h.", "The learned potential PET-OMat, finite-difference Hessian to precondition DFT's relaxation (8 atoms): 11 s on 4 vCPUs (AMD EPYC).", "VASP, OFR2 relaxation (8 atoms, 128 k-points, 3 steps): 12 min on 4 vCPUs (AMD EPYC).", "VASP, OFR2 single point, with its SCF unconverged (16 atoms, 128 k-points, spin-polarised, light settings): 41 min on 16 vCPUs (Intel Xeon).", "VASP, check of an input that wasn't run, unfinished: 2 s on 16 vCPUs (AMD EPYC).", "VASP, OFR2 single point with band energies (8 atoms, 500 k-points, bands at 48 k-points): 6.0 min on 16 vCPUs (AMD EPYC).", "Together these used 56 vCPU-hours."]}}